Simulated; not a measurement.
{"material": "amorphous SiO₂/largely crystalline HfO₂ with an oxide layer of 75% Tb and 25% P", "family": "dipole layers between amorphous silica and largely crystalline hafnia", "design": {"dopant": "Tb", "codopant": "P", "share": 25}, "added_cations_1e14_per_cm2": {"P": 1.81, "Tb": 5.44}, "method": "Learned potentials made this structure. NEP89 quenched the two films, and PET-MAD relaxed them, and then, with every mass set to 25 u, melted the middle of the stack at 5000 K, held it at 3200 K for 4.5 ps, cooled it to 1400 K in 9 ps and then to 100 K, and relaxed it. r²SCAN in our DFT code at 500 eV (PAW, Γ point, dipole correction) then relaxed it for up to 12 steps, towards 0.12 eV/Å. Atoms tagged 0 stayed where the potentials put them, and those tagged 2 moved as one body. The undoped stacks' and crystalline oxides' values were calculated beforehand in our DFT code, with the same PAW files. A threshold shift is the vacuum step of a blank, which is the same stack with a layer of HfO₂, less this stack's. The learned potential is poor for open 4f shells, so it melted Y in place of Tb, and only the DFT relaxation tells the two apart. There Tb is trivalent, with its 4f electrons held in the core, so their levels are left out of the gap. In trials with P alone, no chain of bonds joined the silica to the hafnia in 3 of 16 cells. The shift of such a cell is that of two separate faces with the oxide between them, and not of a bonded gate stack.", "check_against_measurements": "This method missed its check: for six elements, differences between mean shifts were 0.32 V off, where 0.25 was allowed and predicting no change gives 0.44. That supports a large change's direction, and not its size. The other quantities are unchecked. No measured shift was compared for P. No measured shift was compared for Tb.", "limits": "There is no silicon channel, gate metal or fixed charge, and the layer was put at the interface by hand. The potentials have no explicit long-range electrostatics. PET-MAD's energies favour large dipoles more than r²SCAN's do, so it probably exaggerates differences between layers. The slab's free faces can set its gap. The melt's height is fixed by an assumed volume for each oxide, which the added thickness mostly repeats.", "note": "This is one small glass. Its step scatters from glass to glass by 0.6 to 1.2 V, depending on the layer, so only the mean of many is a prediction. A state's shares are as our DFT code divides it among the atoms, and another division would give other shares.", "caution": "Some of these results are doubtful; see the notes after them.", "zero_of_the_shifts": "The blank only adds HfO₂ to HfO₂, which should shift nothing, yet its vacuum step lies 0.26 ± 0.05 V from that of the stack with no layer, for an unknown cause. So the zero of these shifts is unsure by about that much, and those from the blank were mostly more negative than the measured ones.", "threshold_shift_of_all_cells_V": {"mean": -0.314, "standard_error": 0.079, "cells": 126, "mean_from_the_stack_with_no_layer": -0.048}, "r2SCAN": {"vacuum_step_hafnia_less_silica_eV": 1.091, "slab_gap_eV": 2.903, "highest_filled_state_shares": {"O": 0.95, "Si": 0.0, "Hf": 0.05, "Tb": 0.0, "P": 0.0}, "lowest_empty_state_shares": {"O": 0.63, "Si": 0.36, "Hf": 0.0, "Tb": 0.01, "P": 0.0}, "threshold_shift_V": -2.611, "largest_force_left_eV_per_angstrom": 0.108, "dopants": {"P": {"effective_coordination_number": 3.93, "oxygen_bond_angstrom": 1.534, "share_of_its_oxygens_on_Si": 0.38, "share_of_its_oxygens_on_Hf": 0.12}, "Tb": {"effective_coordination_number": 5.57, "oxygen_bond_angstrom": 2.261, "share_of_its_oxygens_on_Si": 0.1, "share_of_its_oxygens_on_Hf": 0.76}}, "Si_O_Si_bridges": 43, "oxygens_on_one_Si": 9, "O_O_bonds": 0}, "structure_from_the_learned_potentials": {"cell_angstrom": [10.5, 10.5, 30.0], "elements": "O Si O Si O O O Si O O Si Si O O Si Si O Si O Si O O O O O O Si O O Si Si O Si O O O O O O O O O Si O Si Si Si Si O O O O O O O O Si Si O O O O Si Si O O Si O O O O Si O O Hf O Hf O O O O O O O Hf Hf O Hf O O O O O O O O O O O Hf O Hf O O O Hf Hf O Hf O Hf O O O O Hf O O O O O Hf Hf Hf O Hf O Hf O O O O O Hf Hf O Hf Hf Hf O Hf O Hf O Tb Tb Tb O O O P O O O Tb O O Tb Tb O O O O P O O", "tags": "1001101011100111000101100011100111001000000110010111100010001011001111101211211111111112221221112222222121112221222121212221111122212112222111221111111111111111111111", "positions_angstrom": [[0.655, 6.601, 13.617], [8.084, 5.656, 6.827], [2.458, 1.23, 8.024], [0.917, 1.529, 12.264], [3.93, 6.282, 10.258], [4.621, 7.228, 5.732], [2.576, 3.048, 10.034], [8.967, 0.831, 7.412], [3.102, 7.113, 12.96], [5.911, 7.754, 10.436], [3.104, 3.353, 11.527], [7.81, 8.662, 7.029], [7.625, 8.585, 8.662], [8.226, 6.773, 10.806], [2.865, 6.34, 11.518], [6.505, 9.075, 9.715], [8.011, 5.58, 8.456], [2.859, 3.557, 5.994], [8.404, 7.239, 6.5], [7.85, 3.949, 14.769], [5.014, 1.647, 7.47], [2.088, 9.959, 16.989], [10.066, 2.396, 11.989], [6.356, 9.006, 6.397], [0.539, 3.223, 8.192], [4.599, 8.04, 8.196], [6.102, 3.389, 10.972], [9.31, 4.496, 10.667], [6.267, 6.578, 12.68], [5.016, 5.669, 6.146], [3.93, 6.607, 8.622], [1.753, 8.784, 14.262], [1.217, 7.393, 9.408], [2.61, 4.822, 11.946], [9.648, 1.973, 6.463], [4.716, 5.544, 7.724], [1.051, 0.619, 10.901], [10.43, 6.488, 9.18], [6.643, 5.344, 6.062], [5.637, 10.237, 8.985], [2.336, 6.854, 8.38], [2.965, 3.714, 7.606], [6.07, 1.26, 8.617], [6.308, 4.974, 10.618], [6.65, 6.476, 11.114], [10.417, 3.417, 6.673], [4.815, 8.59, 6.666], [1.02, 2.044, 15.126], [9.85, 0.458, 8.706], [9.631, 9.57, 11.097], [8.095, 9.612, 13.488], [2.321, 2.306, 12.436], [1.61, 7.144, 10.944], [3.967, 4.629, 5.399], [7.546, 1.38, 7.97], [0.984, 8.976, 9.271], [8.317, 9.659, 11.977], [3.644, 0.997, 6.881], [3.87, 9.921, 6.451], [9.304, 4.615, 6.442], [4.7, 3.245, 11.771], [1.226, 3.705, 5.691], [9.043, 5.814, 9.732], [8.939, 3.549, 11.951], [8.76, 9.914, 6.624], [3.258, 1.998, 5.635], [0.132, 10.195, 9.922], [7.102, 9.921, 10.989], [5.942, 2.395, 9.73], [8.786, 4.243, 13.422], [0.806, 0.92, 13.78], [2.073, 2.758, 8.558], [8.633, 2.315, 20.973], [3.324, 9.16, 22.779], [0.63, 9.842, 15.671], [6.82, 3.879, 19.47], [1.572, 8.046, 23.064], [5.532, 5.203, 17.393], [7.879, 1.937, 18.245], [3.141, 5.162, 18.498], [5.136, 8.475, 17.15], [10.474, 2.645, 18.923], [4.995, 2.375, 20.786], [5.166, 0.372, 15.875], [3.195, 1.391, 20.442], [3.252, 6.457, 20.418], [3.805, 10.491, 19.013], [10.323, 0.133, 24.167], [8.571, 4.23, 24.593], [5.07, 4.23, 24.601], [5.031, 7.892, 20.864], [8.574, 1.424, 24.542], [1.574, 9.484, 24.591], [3.001, 2.512, 18.674], [5.267, 2.211, 17.648], [1.608, 7.851, 20.95], [10.322, 9.16, 22.778], [8.571, 9.482, 24.593], [5.072, 6.673, 24.544], [3.324, 5.38, 24.169], [10.319, 1.383, 22.583], [3.324, 0.129, 24.17], [1.569, 6.674, 24.536], [3.369, 7.742, 18.856], [1.568, 1.426, 24.54], [10.267, 6.695, 20.497], [10.387, 1.359, 20.421], [9.73, 10.337, 19.306], [6.822, 0.131, 24.169], [3.325, 3.91, 22.778], [8.57, 2.795, 23.067], [7.115, 7.844, 18.812], [6.818, 3.911, 22.78], [3.324, 1.383, 22.587], [5.073, 9.481, 24.597], [1.517, 3.977, 19.01], [6.817, 6.634, 22.587], [1.586, 0.178, 20.542], [6.82, 9.162, 22.777], [1.626, 2.682, 20.912], [10.322, 6.632, 22.583], [8.571, 8.046, 23.067], [6.821, 5.379, 24.171], [6.851, 1.379, 16.678], [8.623, 7.745, 21.028], [8.742, 8.967, 18.29], [6.511, 10.482, 19.566], [5.333, 8.929, 19.138], [1.575, 4.232, 24.593], [3.323, 6.633, 22.586], [5.076, 1.424, 24.546], [9.871, 8.72, 16.53], [8.573, 6.671, 24.537], [3.639, 0.972, 17.085], [4.897, 4.002, 18.75], [10.323, 3.908, 22.778], [5.072, 8.043, 23.068], [1.574, 2.794, 23.066], [10.323, 5.38, 24.166], [8.987, 5.33, 19.88], [6.893, 1.857, 20.132], [7.592, 7.087, 14.761], [5.071, 2.793, 23.07], [6.821, 1.385, 22.586], [6.326, 8.97, 15.454], [6.956, 6.188, 20.397], [0.152, 5.374, 15.504], [0.421, 4.838, 17.579], [5.145, 6.952, 14.846], [6.456, 4.805, 14.417], [6.396, 6.343, 14.238], [7.45, 2.899, 11.73], [2.519, 1.881, 15.723], [10.339, 7.767, 18.815], [8.816, 3.945, 18.238], [8.621, 4.59, 16.022], [2.323, 6.595, 15.387], [1.607, 9.122, 19.077], [4.013, 6.622, 16.937], [7.617, 10.012, 16.808], [7.422, 2.447, 15.089], [0.686, 3.522, 14.711], [4.853, 5.26, 20.425], [1.935, 7.282, 14.048], [10.499, 1.204, 16.067], [1.45, 5.359, 20.445]]}, "structure_after_r2SCAN": {"cell_angstrom": [10.5, 10.5, 30.0], "elements": "O Si O Si O O O Si O O Si Si O O Si Si O Si O Si O O O O O O Si O O Si Si O Si O O O O O O O O O Si O Si Si Si Si O O O O O O O O Si Si O O O O Si Si O O Si O O O O Si O O Hf O Hf O O O O O O O Hf Hf O Hf O O O O O O O O O O O Hf O Hf O O O Hf Hf O Hf O Hf O O O O Hf O O O O O Hf Hf Hf O Hf O Hf O O O O O Hf Hf O Hf Hf Hf O Hf O Hf O Tb Tb Tb O O O P O O O Tb O O Tb Tb O O O O P O O", "tags": "1001101011100111000101100011100111001000000110010111100010001011001111101211211111111112221221112222222121112221222121212221111122212112222111221111111111111111111111", "positions_angstrom": [[0.939, 6.747, 13.581], [8.084, 5.656, 6.827], [2.458, 1.23, 8.024], [1.003, 1.517, 12.217], [3.978, 6.258, 10.225], [4.621, 7.228, 5.732], [2.619, 3.084, 10.003], [8.967, 0.831, 7.412], [3.355, 7.149, 12.853], [5.942, 7.763, 10.435], [3.155, 3.395, 11.5], [7.81, 8.662, 7.029], [7.625, 8.585, 8.662], [8.246, 6.731, 10.781], [2.932, 6.353, 11.497], [6.52, 9.09, 9.726], [8.011, 5.58, 8.456], [2.859, 3.557, 5.994], [8.404, 7.239, 6.5], [8.196, 3.967, 14.723], [5.014, 1.647, 7.47], [2.544, 9.961, 16.856], [10.117, 2.322, 11.894], [6.356, 9.006, 6.397], [0.539, 3.223, 8.192], [4.599, 8.04, 8.196], [6.153, 3.42, 10.934], [9.393, 4.448, 10.576], [6.253, 6.314, 12.553], [5.016, 5.669, 6.146], [3.93, 6.607, 8.622], [2.149, 8.901, 14.143], [1.22, 7.393, 9.417], [2.614, 4.844, 11.916], [9.648, 1.973, 6.463], [4.716, 5.544, 7.724], [1.138, 0.617, 10.837], [10.43, 6.488, 9.18], [6.643, 5.344, 6.062], [5.637, 10.237, 8.985], [2.336, 6.854, 8.38], [2.965, 3.714, 7.606], [6.07, 1.26, 8.617], [6.34, 4.951, 10.407], [6.662, 6.422, 11.015], [10.417, 3.417, 6.673], [4.815, 8.59, 6.666], [1.374, 2.092, 15.055], [9.85, 0.458, 8.706], [9.657, 9.616, 11.08], [8.158, 9.8, 13.478], [2.406, 2.297, 12.363], [1.672, 7.158, 10.93], [3.967, 4.629, 5.399], [7.546, 1.38, 7.97], [0.984, 8.976, 9.271], [8.359, 9.776, 11.969], [3.644, 0.997, 6.881], [3.87, 9.921, 6.451], [9.304, 4.615, 6.442], [4.753, 3.333, 11.738], [1.226, 3.705, 5.691], [9.063, 5.79, 9.72], [9.043, 3.531, 11.89], [8.76, 9.914, 6.624], [3.258, 1.998, 5.635], [0.163, 10.21, 9.913], [7.137, 9.952, 10.971], [5.958, 2.353, 9.755], [9.05, 4.269, 13.323], [0.958, 0.922, 13.725], [2.073, 2.758, 8.558], [9.169, 2.267, 20.76], [3.864, 9.122, 22.583], [1.039, 9.92, 15.596], [7.32, 3.794, 19.285], [2.111, 8.008, 22.868], [5.989, 5.134, 17.19], [8.375, 1.816, 18.098], [3.633, 5.071, 18.353], [5.553, 8.415, 17.008], [11.012, 2.549, 18.744], [5.512, 2.311, 20.592], [5.613, 0.33, 15.712], [3.722, 1.333, 20.259], [3.758, 6.385, 20.266], [4.34, 10.443, 18.821], [10.862, 0.094, 23.971], [9.111, 4.192, 24.397], [5.61, 4.192, 24.404], [5.545, 7.831, 20.684], [9.113, 1.386, 24.346], [2.114, 9.446, 24.395], [3.486, 2.425, 18.458], [5.771, 2.124, 17.504], [2.113, 7.786, 20.762], [10.861, 9.122, 22.582], [9.11, 9.444, 24.397], [5.611, 6.635, 24.347], [3.863, 5.342, 23.973], [10.859, 1.345, 22.386], [3.864, 0.091, 23.974], [2.108, 6.636, 24.34], [3.853, 7.676, 18.714], [2.108, 1.388, 24.344], [10.78, 6.621, 20.317], [10.919, 1.286, 20.256], [10.296, 10.25, 19.147], [7.362, 0.092, 23.973], [3.864, 3.872, 22.582], [9.11, 2.756, 22.871], [7.573, 7.731, 18.618], [7.358, 3.873, 22.584], [3.863, 1.345, 22.391], [5.612, 9.443, 24.4], [2.024, 3.904, 18.863], [7.356, 6.596, 22.391], [2.128, 0.126, 20.39], [7.359, 9.124, 22.581], [2.17, 2.635, 20.712], [10.861, 6.594, 22.387], [9.11, 8.007, 22.871], [7.36, 5.341, 23.975], [7.333, 1.284, 16.548], [9.165, 7.747, 20.786], [9.214, 8.88, 18.219], [7.072, 10.367, 19.446], [5.833, 8.86, 18.973], [2.114, 4.194, 24.397], [3.863, 6.595, 22.39], [5.615, 1.386, 24.349], [10.322, 8.721, 16.385], [9.113, 6.633, 24.341], [4.09, 0.938, 16.92], [5.41, 3.933, 18.561], [10.863, 3.87, 22.582], [5.612, 8.005, 22.872], [2.113, 2.756, 22.87], [10.862, 5.342, 23.97], [9.504, 5.23, 19.765], [7.407, 1.764, 19.993], [7.891, 7.037, 14.34], [5.611, 2.755, 22.874], [7.36, 1.347, 22.389], [6.731, 8.916, 15.32], [7.459, 6.105, 20.222], [0.51, 5.444, 15.453], [0.902, 4.794, 17.452], [5.462, 6.9, 14.765], [6.755, 4.739, 14.38], [6.64, 6.254, 14.081], [7.509, 2.975, 11.702], [2.905, 1.824, 15.515], [10.829, 7.662, 18.603], [9.317, 3.825, 18.123], [8.983, 4.649, 15.937], [2.66, 6.691, 15.3], [2.08, 9.062, 18.918], [4.411, 6.557, 16.817], [8.044, 9.9, 16.715], [7.886, 2.432, 14.998], [1.042, 3.565, 14.609], [5.362, 5.192, 20.232], [2.241, 7.391, 13.992], [10.898, 1.276, 16.056], [1.96, 5.294, 20.289]]}, "notes_on_the_results": {"known_limit": "Where our DFT code holds a lanthanide's 4f shell in the core, it uses pslibrary's PAW files with an added f projector. That projector was set by agreement with VASP, so a repeat in VASP isn't wholly independent. "}, "run_times": ["melt and quench of 2 cells with the learned potential PET-MAD, 64 runs (166 atoms): 2,420 to 5,360 s each on 4 vCPUs (AMD EPYC, Intel Xeon).", "r²SCAN relaxation in our DFT code, 128 runs (166 atoms): 146 to 1,028 s each on 16 vCPUs (AMD EPYC, Intel Xeon).", "HSE06 single point in our DFT code, 4 runs (166 atoms): 544 to 955 s each on 16 vCPUs (AMD EPYC, Intel Xeon)."]}